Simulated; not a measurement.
{"formula": "Ca3Al2Ge2", "space_group": "C2/m", "property": "plasma frequency and Fermi velocity", "method": {"name": "r²SCAN", "program": "The DFT code and BoltzTraP2 26.3.1", "known_error": "In our tests on 28 metals, its plasma frequencies missed the measured ones by 13% in the median and were mostly too high, most of all in the magnets Fe and FeSn, at 1.7 and 2.6 times the measured."}, "notes": ["BoltzTraP2 interpolated the bands from 352 irreducible k-points. The sums over the Fermi surface are at 300 K, without spin–orbit coupling. The plasma frequency is Drude's, unscreened. All electrons are taken to have one mean free path λ, which isn't calculated. Correlations that make electrons heavier are left out."], "caution": "The crystal's structure or ground state is in some doubt; see the notes after the results.", "values": {"plasma_frequency_eV": 3.05, "rms_fermi_velocity_1e5_m_per_s": 5.35, "resistivity_times_mean_free_path_1e-16_ohm_m2": 29.3, "lowest_plasma_frequency_eV": 2.09, "highest_plasma_frequency_eV": 3.82, "resistivity_times_mean_free_path_along_best_axis_1e-16_ohm_m2": 19.8, "resistivity_times_mean_free_path_along_worst_axis_1e-16_ohm_m2": 56.2}, "structure": {"cell": {"a": 11.106, "b": 4.465, "c": 7.791, "beta": 114.75}, "sites": [["Ca", "2a", 0, 0, 0], ["Ca", "4i", 0.1762, 0, 0.6224], ["Al", "4i", 0.3102, 0, 0.0692], ["Ge", "4i", 0.4696, 0, 0.652]], "relaxed_in": "r²SCAN", "starting_structure": "a calculated one from the Alexandria database"}, "ground_state": {"method": "r²SCAN", "program": "dft", "energy_above_hull_meV_per_atom": 85, "magnetic_order": "none"}, "notes_on_the_results": {"notes": ["The plasma frequency is 3.82 eV along b, 3.00 at 11° from the normal to the ab plane and 2.09 at 11° from a, with a root mean square of 3.05. On their own k-mesh, these sums have 0.31 states per eV and atom at the Fermi level.", "The resistivity times λ is 19.8 × 10⁻¹⁶ Ω m² along b, 29.4 at 11° from c and 56.2 at 11° from the normal to the bc plane, with a harmonic mean of 29.3.", "The remaining notes are on the crystal's structure and ground state.", "The crystal lies 85 meV per atom above another structure of this formula, one from the Materials Project in space group Immm."]}, "run_times": {"this_property": ["r²SCAN single point with band energies, 3 runs (7 atoms, 288 k-points): from 5 s (bands at 128 k-points) to 6 s (bands at 320 k-points) on 16 vCPUs (AMD EPYC), summing to 17 s.", "BoltzTraP2, band interpolation and Boltzmann transport, 2 runs (7 atoms, 5 bands): 4 s (128 irreducible k-points) and 4 s (352 irreducible k-points) on 4 vCPUs.", "Together these used 5.1 vCPU-minutes."]}}